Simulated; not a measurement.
{"formula": "La2Pd4CuGe3", "space_group": "P-4m2", "property": "orbital make-up of the electronic states", "method": {"name": "r²SCAN, with Löwdin's projections of the states", "program": "our DFT code", "known_error": "In our tests on 61 crystals, our DFT code and VASP agreed within 0.05 eV on a centre and 1 point on a share nine times in ten, but another choice of orbitals often changes a share by 10 to 60% of itself, and typically moves a centre by 0.1 eV, or by 0.3 for an early metal's d and 0.7 for a metal's p."}, "notes": ["Our DFT code projects the states on free atoms' orbitals, made orthogonal by Löwdin's method, and our own script averages over energy, so counts and shares are approximate.", "A shell's centre is the mean energy of the middle 80% of its filled states, over all its element's atoms, and its marks are the means around their 10% and 90% points. Its count includes its share of the bonds, so a formally empty shell has one too.", "Energies are from the Fermi level, and states are counted down to −12 eV, or −17 for La 5d, Ge 4s and Ge 4p. A shell may have gaps between its marks, so its centre is a mean and needn't be a level. Weight in a distant band can pull a mark far out, and the centre too.", "Densities of states are of both spins, and are converged to about 5%, except beside narrow peaks and in dips. Those at the Fermi level are averaged over about 0.1 eV, so beside a steep edge they take in its tail.", "The rest of the states lies in shells that aren't named, such as most elements' outer s, or in no orbital, as between the atoms. Most metals' empty p shells aren't projected on, so their neighbours' counts and shares take in part of that weight.", "The d shell of La is wide enough to take in part of the neighbours' states, so its weight in the filled states and at the Fermi level can be too high.", "The f shell of La is empty in the free atom, so its count is mixed in from other states, and its weight in the filled states and at the Fermi level depends much on the projection."], "structure": {"cell": {"a": 4.375, "c": 10.015}, "sites": [["La", "2g", 0, 0.5, 0.258], ["Pd", "1a", 0, 0, 0], ["Pd", "1b", 0.5, 0.5, 0], ["Pd", "2g", 0, 0.5, 0.6245], ["Cu", "1c", 0.5, 0.5, 0.5], ["Ge", "1d", 0, 0, 0.5], ["Ge", "2g", 0, 0.5, 0.8712]], "relaxed_in": "r²SCAN", "starting_structure": "a calculated one from the Alexandria database"}, "values": {"filled_shells": {"La 5d": {"electrons_per_atom": 2.1, "centre_eV": -2.44, "lower_mark_eV": -7.0, "upper_mark_eV": -0.3}, "La 4f": {"electrons_per_atom": 0.2, "centre_eV": -1.97, "lower_mark_eV": -4.9, "upper_mark_eV": -0.2}, "Pd 4d": {"electrons_per_atom": 9.2, "centre_eV": -3.51, "lower_mark_eV": -4.8, "upper_mark_eV": -1.8}, "Cu 3d": {"electrons_per_atom": 9.7, "centre_eV": -2.61, "lower_mark_eV": -4.0, "upper_mark_eV": -1.6}, "Ge 4s": {"electrons_per_atom": 1.4, "centre_eV": -8.86, "lower_mark_eV": -9.7, "upper_mark_eV": -3.4}, "Ge 4p": {"electrons_per_atom": 2.9, "centre_eV": -2.99, "lower_mark_eV": -5.1, "upper_mark_eV": -0.4}}, "states_at_the_fermi_level_per_eV_per_atom": 0.52, "mean_states_per_eV_per_atom_in_ranges_from_the_fermi_level": {"−1.5 to 0 eV": 0.58, "−0.3 to 0 eV": 0.57, "0 to 0.3 eV": 0.47, "0 to 1.5 eV": 0.45}, "shares_at_the_fermi_level_percent": {"Ge 4p": 32, "La 5d": 28, "Pd 4d": 22, "La 4f": 3, "Cu 3d": 3, "Ge 4s": 3, "the rest": 10}, "states_at_the_fermi_level_per_eV_per_atom_of_its_element": {"La 5d": 0.72, "La 4f": 0.085, "Pd 4d": 0.29, "Cu 3d": 0.14, "Ge 4s": 0.045, "Ge 4p": 0.56}}, "ground_state": {"method": "r²SCAN", "program": "our DFT code", "energy_above_hull_meV_per_atom": 7, "magnetic_order": "none"}, "notes_on_the_results": {"notes": ["Within 1.5 eV of the Fermi level the density of states, per eV and atom and averaged over about 0.1 eV, is highest (0.89) at the lower end of that range. Within 1.5 eV of the Fermi level it is lowest (0.37) at +0.65 eV."]}, "run_times": {"this_property": ["Our DFT code, r²SCAN single point with density of states (10 atoms, 256 k-points, 1,575-point k-mesh for the density of states): 33 s on 16 vCPUs (AMD EPYC)."]}}